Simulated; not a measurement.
{"material": "amorphous SiO₂/largely crystalline HfO₂ with an oxide layer of 50% Dy and 50% Gd", "family": "dipole layers between amorphous silica and largely crystalline hafnia", "design": {"dopant": "Dy", "codopant": "Gd", "share": 50}, "added_cations_1e14_per_cm2": {"Dy": 3.63, "Gd": 3.63}, "method": "Learned potentials made this structure. NEP89 quenched the two films, and PET-MAD relaxed them, and then, with every mass set to 25 u, melted the middle of the stack at 5000 K, held it at 3200 K for 4.5 ps, cooled it to 1400 K in 9 ps and then to 100 K, and relaxed it. r²SCAN in VASP at 420 eV (PAW, Γ point, dipole correction) then relaxed it for up to 12 steps, towards 0.12 eV/Å. Atoms tagged 0 stayed where the potentials put them, and those tagged 2 moved as one body. A threshold shift is the vacuum step of a blank, which is the same stack with a layer of HfO₂, less this stack's. The learned potential is poor for open 4f shells, so it melted Y in place of Dy, and only the DFT relaxation tells the two apart. There Dy is trivalent, with its 4f electrons held in the core, so their levels are left out of the gap. The learned potential is poor for open 4f shells, so it melted Y in place of Gd, and only the DFT relaxation tells the two apart. There Gd is trivalent, with its 4f electrons held in the core, so their levels are left out of the gap. Our DFT code has no PAW file of Eu, Gd or Yb with 4f in the core, so VASP calculated these cells. The undoped ones are our DFT code's.", "check_against_measurements": "This method missed its check: for six elements, differences between mean shifts were 0.32 V off, where 0.25 was allowed and predicting no change gives 0.44. That supports a large change's direction, and not its size. The other quantities are unchecked. Measured with Dy alone, in other stacks: about −0.25 V from a 1 nm cap, of which an unknown share reached the interface (Van Elshocht et al., Journal of Vacuum Science and Technology B 27, 209, 2009). Measured with Gd alone, in other stacks: about −0.35 V from a cap of unknown dose, though +0.11 V without the gate's silicon overlayer (Caraveo-Frescas et al., Applied Physics Letters, 2012).", "limits": "There is no silicon channel, gate metal or fixed charge, and the layer was put at the interface by hand. The potentials have no explicit long-range electrostatics. PET-MAD's energies favour large dipoles more than r²SCAN's do, so it probably exaggerates differences between layers. The slab's free faces can set its gap. The melt's height is fixed by an assumed volume for each oxide, which the added thickness mostly repeats.", "note": "This is one small glass. Its step scatters from glass to glass by 0.6 to 1.2 V, depending on the layer, so only the mean of many is a prediction. A state's shares are of its weight inside VASP's PAW spheres, and another division would give other shares.", "caution": "Some of these results are doubtful; see the notes after them.", "zero_of_the_shifts": "The blank only adds HfO₂ to HfO₂, which should shift nothing, yet its vacuum step lies 0.26 ± 0.05 V from that of the stack with no layer, for an unknown cause. So the zero of these shifts is unsure by about that much, and those from the blank were mostly more negative than the measured ones.", "threshold_shift_of_all_cells_V": {"mean": -0.397, "standard_error": 0.07, "cells": 128, "mean_from_the_stack_with_no_layer": -0.133}, "r2SCAN": {"vacuum_step_hafnia_less_silica_eV": -1.644, "slab_gap_eV": 4.001, "highest_filled_state_shares": {"Si": 0.01, "O": 0.95, "Hf": 0.0, "Dy": 0.05, "Gd": 0.0}, "lowest_empty_state_shares": {"Si": 0.0, "O": 0.17, "Hf": 0.79, "Dy": 0.0, "Gd": 0.04}, "threshold_shift_V": -0.498, "largest_force_left_eV_per_angstrom": 0.119, "dopants": {"Dy": {"effective_coordination_number": 5.16, "oxygen_bond_angstrom": 2.248, "share_of_its_oxygens_on_Si": 0.64, "share_of_its_oxygens_on_Hf": 0.5}, "Gd": {"effective_coordination_number": 5.2, "oxygen_bond_angstrom": 2.3, "share_of_its_oxygens_on_Si": 0.62, "share_of_its_oxygens_on_Hf": 0.57}}, "Si_O_Si_bridges": 37, "oxygens_on_one_Si": 22, "O_O_bonds": 0}, "structure_from_the_learned_potentials": {"cell_angstrom": [10.5, 10.5, 29.0], "elements": "Si Si O O O Si O Si Si O O Si O O Si O O O O O O Si O O Si Si Si Si O O O Si O O O O Si O Si O O O O O Si O O O Si O O Si O Si O O Si O O O Si O Si O O O O O Si O Si O Hf O Hf O O O O O O O O O Hf Hf Hf Hf O O O O O O O Hf Hf Hf O O O O O Hf Hf O O O O Hf O Hf O O O Hf O Hf Hf O Hf O O Hf O O O O Hf Hf Hf O Hf O O O O O Hf O Hf O O O O Dy Dy O Gd O O Dy O O Gd O Dy O O Gd O O Gd O", "tags": "11010011101110000100101101000010011000100000001101111100010111110011101111111111112121212122211211222122222122221212212212121221212111212111122211111111111111111111", "positions_angstrom": [[1.472, 0.948, 14.557], [8.954, 8.156, 9.943], [6.332, 1.3, 5.041], [2.974, 4.642, 12.724], [5.314, 8.679, 8.248], [4.929, 1.329, 5.895], [3.639, 1.211, 12.121], [7.861, 5.53, 9.416], [9.47, 1.555, 12.726], [9.841, 3.925, 6.768], [5.056, 5.254, 10.324], [5.852, 6.827, 17.134], [1.067, 3.456, 11.407], [1.359, 10.039, 5.288], [8.41, 9.022, 7.235], [3.289, 8.158, 5.468], [5.456, 6.79, 6.264], [8.872, 0.072, 12.96], [3.045, 9.826, 7.481], [9.927, 9.384, 6.806], [2.621, 5.042, 10.096], [8.284, 3.799, 7.23], [4.098, 2.728, 10.051], [3.339, 7.986, 14.188], [10.483, 0.13, 5.933], [4.196, 8.556, 15.448], [7.74, 1.018, 5.815], [6.879, 6.454, 6.959], [4.402, 2.863, 5.975], [0.426, 1.409, 6.803], [0.074, 1.684, 14.012], [3.821, 6.833, 6.247], [3.861, 0.31, 5.204], [9.078, 6.624, 9.338], [7.352, 5.477, 13.792], [8.003, 7.577, 6.63], [0.567, 2.962, 7.194], [3.082, 6.84, 7.725], [0.678, 2.329, 10.318], [7.867, 2.301, 6.802], [8.279, 9.181, 8.827], [9.19, 0.723, 5.062], [6.716, 6.516, 8.578], [3.444, 5.372, 5.621], [4.472, 10.071, 8.254], [1.948, 3.514, 6.62], [5.836, 9.98, 11.961], [4.122, 0.044, 9.792], [2.856, 9.693, 5.85], [0.228, 3.691, 17.086], [8.396, 2.677, 13.096], [3.971, 4.268, 9.643], [7.965, 8.208, 11.256], [8.354, 9.893, 14.357], [8.104, 3.951, 8.822], [0.556, 2.949, 8.812], [3.469, 4.04, 6.57], [6.671, 9.692, 17.461], [7.447, 10.14, 6.597], [5.84, 5.222, 16.774], [1.902, 4.832, 11.552], [1.872, 1.243, 10.174], [0.995, 7.671, 11.535], [0.418, 7.882, 13.051], [3.98, 4.497, 8.075], [5.157, 0.792, 7.428], [2.537, 8.109, 11.18], [5.584, 7.461, 12.114], [3.445, 1.326, 10.526], [7.414, 4.981, 6.534], [6.694, 8.691, 12.176], [10.462, 8.418, 10.494], [5.801, 0.675, 16.478], [2.351, 0.222, 19.734], [7.206, 9.242, 19.258], [5.72, 3.709, 12.852], [2.308, 5.797, 19.223], [7.84, 0.553, 15.371], [7.375, 8.681, 13.713], [2.939, 8.78, 16.502], [6.722, 1.986, 17.853], [5.822, 2.771, 20.278], [2.404, 9.597, 23.95], [2.408, 2.679, 20.352], [2.402, 2.913, 22.425], [4.078, 1.47, 19.726], [5.901, 8.162, 22.43], [5.807, 3.904, 18.278], [4.152, 6.758, 21.944], [6.007, 7.955, 20.302], [9.404, 9.593, 23.955], [7.652, 9.28, 22.138], [2.401, 1.537, 23.897], [9.273, 7.953, 20.274], [1.889, 10.204, 13.644], [4.154, 0.248, 23.522], [2.146, 10.233, 17.758], [7.577, 1.838, 19.751], [2.402, 6.787, 23.9], [0.652, 9.28, 22.135], [0.655, 6.76, 21.944], [5.482, 7.603, 15.745], [0.652, 4.03, 22.132], [5.902, 2.914, 22.425], [7.653, 0.246, 23.523], [2.4, 4.345, 23.951], [7.651, 6.76, 21.944], [0.689, 1.367, 18.171], [4.151, 1.509, 21.941], [7.653, 5.497, 23.524], [0.655, 1.508, 21.939], [9.403, 2.913, 22.424], [4.609, 7.313, 18.044], [5.904, 4.342, 23.954], [0.961, 0.19, 15.953], [4.152, 5.497, 23.526], [7.654, 1.509, 21.94], [7.148, 3.48, 14.372], [0.653, 5.496, 23.523], [9.403, 6.784, 23.898], [0.678, 7.294, 19.648], [4.153, 4.031, 22.137], [2.49, 8.015, 20.381], [9.403, 8.163, 22.429], [4.094, 0.525, 17.774], [4.156, 9.283, 22.133], [9.402, 1.533, 23.893], [9.521, 2.468, 20.28], [2.404, 8.163, 22.428], [4.048, 6.746, 19.816], [0.653, 0.248, 23.521], [3.947, 3.074, 18.342], [9.288, 5.011, 17.117], [8.825, 0.135, 19.458], [5.902, 9.591, 23.959], [9.461, 8.933, 15.027], [9.403, 4.343, 23.952], [0.846, 8.821, 18.363], [6.095, 5.478, 12.113], [7.648, 5.31, 10.984], [0.235, 0.822, 20.001], [5.904, 1.531, 23.892], [7.653, 4.031, 22.135], [5.9, 6.782, 23.9], [4.79, 10.029, 15.043], [4.109, 7.278, 9.435], [7.762, 6.07, 19.859], [2.475, 2.085, 14.985], [9.749, 1.815, 16.409], [9.883, 6.255, 15.69], [9.972, 1.61, 11.173], [1.184, 8.511, 15.006], [7.855, 4.149, 18.712], [5.549, 5.335, 19.659], [1.85, 3.8, 18.622], [6.128, 0.28, 19.915], [3.91, 2.826, 13.599], [5.631, 2.385, 15.182], [0.827, 6.037, 11.526], [3.778, 9.455, 12.584], [8.397, 3.53, 15.944], [10.027, 5.818, 18.828], [8.997, 6.964, 13.925], [7.296, 7.084, 17.907]]}, "structure_after_r2SCAN": {"cell_angstrom": [10.5, 10.5, 29.0], "elements": "Si Si O O O Si O Si Si O O Si O O Si O O O O O O Si O O Si Si Si Si O O O Si O O O O Si O Si O O O O O Si O O O Si O O Si O Si O O Si O O O Si O Si O O O O O Si O Si O Hf O Hf O O O O O O O O O Hf Hf Hf Hf O O O O O O O Hf Hf Hf O O O O O Hf Hf O O O O Hf O Hf O O O Hf O Hf Hf O Hf O O Hf O O O O Hf Hf Hf O Hf O O O O O Hf O Hf O O O O Dy Dy O Gd O O Dy O O Gd O Dy O O Gd O O Gd O", "tags": "11010011101110000100101101000010011000100000001101111100010111110011101111111111112121212122211211222122222122221212212212121221212111212111122211111111111111111111", "positions_angstrom": [[1.371, 0.917, 14.443], [8.973, 8.138, 9.896], [6.332, 1.3, 5.041], [2.816, 4.595, 12.722], [5.314, 8.679, 8.248], [4.929, 1.329, 5.895], [3.668, 1.263, 12.103], [7.855, 5.522, 9.41], [9.374, 1.499, 12.586], [9.841, 3.925, 6.768], [4.956, 5.294, 10.331], [5.878, 6.851, 16.906], [0.835, 3.452, 11.442], [1.359, 10.039, 5.288], [8.41, 9.022, 7.235], [3.289, 8.158, 5.468], [5.456, 6.79, 6.264], [8.784, 0.011, 12.81], [3.045, 9.826, 7.481], [9.927, 9.384, 6.806], [2.514, 4.824, 10.077], [8.284, 3.799, 7.23], [4.206, 2.704, 9.988], [3.316, 7.965, 14.044], [10.483, 0.13, 5.933], [4.179, 8.56, 15.284], [7.74, 1.018, 5.815], [6.879, 6.454, 6.959], [4.402, 2.863, 5.975], [0.426, 1.409, 6.803], [-0.033, 1.626, 13.878], [3.821, 6.833, 6.247], [3.861, 0.31, 5.204], [9.084, 6.595, 9.321], [7.311, 5.492, 13.687], [8.003, 7.577, 6.63], [0.567, 2.962, 7.194], [3.082, 6.84, 7.725], [0.622, 2.318, 10.302], [7.867, 2.301, 6.802], [8.279, 9.181, 8.827], [9.19, 0.723, 5.062], [6.716, 6.516, 8.578], [3.444, 5.372, 5.621], [4.472, 10.071, 8.254], [1.948, 3.514, 6.62], [5.893, 10.048, 11.84], [4.087, 0.031, 9.79], [2.856, 9.693, 5.85], [0.197, 3.674, 16.861], [8.292, 2.628, 12.923], [3.946, 4.24, 9.634], [8.006, 8.162, 11.225], [8.29, 9.848, 14.22], [8.104, 3.951, 8.822], [0.556, 2.949, 8.812], [3.469, 4.04, 6.57], [6.642, 9.682, 17.226], [7.447, 10.14, 6.597], [5.867, 5.245, 16.553], [1.772, 4.77, 11.527], [1.899, 1.327, 10.203], [1.019, 7.666, 11.405], [0.48, 7.926, 12.914], [3.98, 4.497, 8.075], [5.157, 0.792, 7.428], [2.56, 8.061, 11.035], [5.539, 7.531, 11.935], [3.48, 1.362, 10.507], [7.414, 4.981, 6.534], [6.694, 8.725, 12.05], [10.491, 8.429, 10.377], [5.786, 0.686, 16.289], [2.377, 0.252, 19.525], [7.242, 9.209, 18.979], [5.601, 3.797, 12.792], [2.347, 5.808, 18.967], [7.766, 0.533, 15.197], [7.304, 8.642, 13.606], [2.937, 8.797, 16.348], [6.868, 1.974, 17.61], [5.882, 2.764, 20.012], [2.441, 9.601, 23.685], [2.48, 2.717, 20.094], [2.439, 2.917, 22.159], [4.098, 1.496, 19.494], [5.939, 8.166, 22.165], [5.902, 3.903, 18.03], [4.189, 6.762, 21.679], [6.049, 7.95, 20.054], [9.441, 9.597, 23.69], [7.689, 9.284, 21.872], [2.439, 1.54, 23.632], [9.324, 7.959, 20.038], [1.868, 10.202, 13.536], [4.191, 0.251, 23.257], [2.161, 10.266, 17.56], [7.6, 1.755, 19.534], [2.44, 6.791, 23.635], [0.69, 9.284, 21.869], [0.692, 6.763, 21.678], [5.482, 7.615, 15.526], [0.689, 4.034, 21.867], [5.94, 2.917, 22.16], [7.691, 0.25, 23.258], [2.437, 4.349, 23.686], [7.688, 6.764, 21.679], [0.748, 1.407, 17.982], [4.188, 1.513, 21.676], [7.69, 5.5, 23.258], [0.692, 1.512, 21.674], [9.44, 2.916, 22.159], [4.627, 7.32, 17.817], [5.941, 4.345, 23.688], [0.869, 0.131, 15.824], [4.189, 5.501, 23.26], [7.691, 1.512, 21.675], [7.098, 3.496, 14.201], [0.69, 5.5, 23.257], [9.44, 6.787, 23.632], [0.723, 7.295, 19.413], [4.19, 4.035, 21.871], [2.536, 8.008, 20.129], [9.44, 8.166, 22.163], [4.114, 0.539, 17.587], [4.193, 9.287, 21.868], [9.44, 1.536, 23.628], [9.533, 2.426, 20.031], [2.441, 8.167, 22.162], [4.084, 6.729, 19.572], [0.691, 0.251, 23.255], [4.047, 3.068, 18.079], [9.332, 5.038, 16.86], [8.864, 0.108, 19.134], [5.939, 9.595, 23.694], [9.415, 8.902, 14.871], [9.44, 4.347, 23.686], [0.851, 8.885, 18.202], [6.028, 5.546, 12.075], [7.585, 5.322, 10.969], [0.263, 0.79, 19.761], [5.941, 1.535, 23.627], [7.69, 4.035, 21.869], [5.937, 6.786, 23.634], [4.766, 10.042, 14.876], [4.129, 7.293, 9.422], [7.807, 6.1, 19.595], [2.354, 2.063, 14.924], [9.599, 1.775, 16.333], [9.984, 6.289, 15.451], [9.911, 1.51, 11.044], [1.136, 8.457, 14.907], [7.915, 4.246, 18.398], [5.592, 5.336, 19.386], [1.92, 3.789, 18.3], [6.188, 0.247, 19.676], [3.839, 2.839, 13.597], [5.602, 2.428, 15.089], [0.775, 6.042, 11.42], [3.782, 9.469, 12.449], [8.384, 3.584, 15.715], [10.07, 5.872, 18.545], [9.024, 6.949, 13.663], [7.315, 7.149, 17.68]]}, "notes_on_the_results": {"known_limit": "Where our DFT code holds a lanthanide's 4f shell in the core, it uses pslibrary's PAW files with an added f projector. That projector was set by agreement with VASP, so a repeat in VASP isn't wholly independent. "}, "run_times": ["melt and quench of 2 cells with the learned potential PET-MAD, 64 runs (164 atoms): 2,118 to 5,476 s each on 4 vCPUs (AMD EPYC, Intel Xeon).", "r²SCAN relaxation in VASP, 128 runs (164 atoms): 1,031 to 5,583 s each on 16 vCPUs (AMD EPYC, Intel Xeon).", "HSE06 single point in VASP, 4 runs (164 atoms): 1,487 to 2,239 s each on 16 vCPUs (AMD EPYC)."]}